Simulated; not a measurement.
{"formula": "Ag2SO4", "space_group": "I-42m", "property": "electronic permittivity and Born charges", "method": {"name": "HSE06 perturbation theory, with the ions held, on the structure from r²SCAN", "program": "dft", "known_error": "In our tests of HSE06 on 19 crystals without moments, the electronic permittivity was typically 2% from the measured one, and at worst 35% too low."}, "notes": ["The indices and the reflectance, at normal incidence, hold well below the gap and above the vibrations, and the polarisability is by Clausius and Mossotti's relation. A single permittivity is a mean over directions, and the single index and the reflectance follow from the mean electronic permittivity. The principal indices are listed lowest first, and the birefringence is their spread.", "Tensors have x along a and y in the plane of a and b, and a Born tensor is that of the atom at its site's listed position, with a row for each direction of the field.", "The structure's stability wasn't tested in HSE06.", "The remaining notes are on the crystal's structure and ground state.", "r²SCAN puts Cu's and Ag's filled d levels too high, so such a compound's gap is typically 0.8 to 1.5 eV too narrow, and can close."], "caution": "Some of these results are doubtful; see the notes after them.", "structure": {"cell": {"a": 5.953, "c": 5.959}, "sites": [["Ag", "4d", 0, 0.5, 0.25], ["S", "2a", 0, 0, 0], ["O", "8i", 0.1459, 0.1459, 0.141]], "relaxed_in": "r²SCAN", "starting_structure": "a calculated one from the Alexandria database"}, "values": {"electronic_permittivity": 2.92, "refractive_index": 1.71, "principal_refractive_indices": [1.705, 1.705, 1.712], "birefringence": 0.007, "reflectance_below_the_gap": 0.068, "electronic_polarisability_Å3_per_formula_unit": 9.82, "electronic_permittivity_tensor": [[2.91, 0, 0], [0, 2.91, 0], [0, 0, 2.93]], "born_charges_e": [{"site": "Ag", "mean": 1.35, "tensor": [[1.54, 0.11, 0], [-0.11, 1.54, 0], [0, 0, 0.98]]}, {"site": "S", "mean": 3.62, "tensor": [[3.69, 0, 0], [0, 3.69, 0], [0, 0, 3.48]]}, {"site": "O", "mean": -1.58, "tensor": [[-1.69, -0.25, -0.56], [-0.25, -1.69, -0.56], [-0.49, -0.49, -1.36]]}]}, "measured": ["Measured on Ag2SO4 (Fddd): refractive index 1.758."], "ground_state": {"method": "r²SCAN", "program": "dft", "energy_above_hull_meV_per_atom": 26, "magnetic_order": "none"}, "notes_on_the_results": {"notes": ["Where the gap without exact exchange is narrow or closed, as it is here, HSE06's electronic permittivity can be far off.", "The remaining notes are on the crystal's structure and ground state.", "The crystal lies 26 meV per atom above another structure of this formula, one from the Materials Project in space group Fddd."]}, "run_times": {"this_property": ["HSE06 single point (7 atoms, 45 k-points): 8 s on 16 vCPUs (AMD EPYC).", "HSE06 DFPT permittivity and Born charges with their ground state (7 atoms, 45 k-points, further k-points of its own for the field's response): 16 s on 16 vCPUs (AMD EPYC).", "Together these used 6.4 vCPU-minutes."]}}